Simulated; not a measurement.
{"formula": "Ba4PoSe3", "space_group": "Pmmm", "property": "electric field gradients and quadrupole couplings", "method": {"name": "r²SCAN+rVV10", "program": "dft", "known_error": "In our tests on 74 crystals, 83 quadrupole couplings of various elements lay typically 10% from the measured ones, and within 25% four times in five, though small ones can be far off."}, "notes": ["The gradients are for atoms at rest. Vzz is the tensor's principal value of largest size. A coupling is the size of eQVzz/h, for the isotope's tabulated quadrupole moment Q (Stone, IAEA, INDC(NDS)-0833, 2021). A site's number counts its element's sites in the structure's order.", "Spin–orbit coupling is left out, which can move the gradients at and beside Po. In our tests it moved some heavy elements' by next to nothing, and Bi's in Bi₂Se₃ by over half.", "We haven't compared a gradient at Po with measurement, so the known error doesn't cover it.", "The remaining notes are on the crystal's structure and ground state.", "Nearly all the compounds of Po from which the hull is built are copies of like elements' compounds, so a missing competing phase is likelier than usual.", "Without spin–orbit coupling, the gap in r²SCAN+rVV10 of a compound of Pb, Bi or Po can be far wider than the real one, as it is in PbTe and Bi₂Te₃.", "With spin–orbit coupling a gap in r²SCAN+rVV10 is usually too narrow, so it needn't be nearer the real one than the gap without."], "values": {"sites": {"Ba1": {"Vzz_1e21_V_per_m2": -3.57, "asymmetry": 0.25, "Vzz_axis": "along b (towards a neighbouring Po)", "isotope": "137Ba", "quadrupole_coupling_size_MHz": 20.4, "highest_NQR_line_MHz": 10.3}, "Ba2": {"Vzz_1e21_V_per_m2": 2.63, "asymmetry": 0.14, "Vzz_axis": "along b (towards a neighbouring Se)", "isotope": "137Ba", "quadrupole_coupling_size_MHz": 15.0, "highest_NQR_line_MHz": 7.52}, "Ba3": {"Vzz_1e21_V_per_m2": 1.52, "asymmetry": 0.53, "Vzz_axis": "along b (towards a neighbouring Se)", "isotope": "137Ba", "quadrupole_coupling_size_MHz": 8.67, "highest_NQR_line_MHz": 4.54}, "Po": {"Vzz_1e21_V_per_m2": -6.08, "asymmetry": 0.66}, "Se1": {"Vzz_1e21_V_per_m2": 2.17, "asymmetry": 0.53}, "Se2": {"Vzz_1e21_V_per_m2": 0.49, "asymmetry": 0.58}}}, "structure": {"cell": {"a": 4.756, "b": 6.772, "c": 9.557}, "sites": [["Ba", "1a", 0, 0, 0], ["Ba", "1c", 0, 0, 0.5], ["Ba", "2t", 0.5, 0.5, 0.2664], ["Po", "1e", 0, 0.5, 0], ["Se", "1g", 0, 0.5, 0.5], ["Se", "2s", 0.5, 0, 0.2541]], "relaxed_in": "r²SCAN+rVV10", "starting_structure": "a guess, made by putting other elements into another crystal's structure, with its cell estimated from like compounds, by learned potentials and a fit to DFT's volumes"}, "ground_state": {"method": "r²SCAN+rVV10", "program": "dft", "energy_above_hull_meV_per_atom": 32, "magnetic_order": "none"}, "run_times": {"this_property": ["r²SCAN+rVV10 single point with electric field gradients (8 atoms, 120 k-points): 28 s on 4 vCPUs (Intel Xeon)."]}}